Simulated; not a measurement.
{"formula": "Tl3CeSb2Te6", "space_group": "C2/m", "property": "Mössbauer parameters", "of": {"nucleus": "121Sb"}, "method": {"name": "r²SCAN+rVV10", "program": "dft", "known_error": "In our tests its isomer shifts missed 16 measured ones by 0.5 mm/s on average, and its quadrupole couplings missed 83 measured ones of various elements, three of them Sb's, by 10% in the median."}, "notes": ["The parameters are for atoms at rest. Velocities are for the γ ray of 37.13 keV. The coupling is eQVzz, for the ground level's tabulated quadrupole moment Q of −543 mb (Stone, IAEA, INDC(NDS)-0833, 2021).", "The hyperfine field rests on the calculated magnetic order, leaves out its orbital and dipolar parts, and isn't given as a value. At Sb in Pd₂MnSb it was 15% too large (Phys. Rev. C 13, OSTI 7362589).", "The isomer shift is against InSb, from the density at the nucleus by a straight line that is fitted to the measured shifts of 16 sites. In our tests that line put InSb itself at +0.47 mm/s, and not at zero. How well it ranks similar crystals hasn't been tested.", "Spin–orbit coupling is left out, which can move the gradients at and beside Tl, Ce, Sb and Te. In our tests it moved some heavy elements' by next to nothing, and Bi's in Bi₂Se₃ by over half.", "The gradients are those of the magnetic state, whose order, uneven filling of the orbitals or slight distortion can give a site a gradient or an asymmetry that the structure's symmetry forbids.", "The remaining notes are on the crystal's structure and ground state.", "r²SCAN leaves the 4f electron of trivalent Ce at the Fermi level, which can make an insulator a metal. A partly filled 4f shell has several states in r²SCAN, and a calculation can end in one that is up to 0.1 eV per atom above the lowest.", "The ground state's band edges weren't searched for again with spin–orbit coupling, so its gap with that may be too wide. The ground state's two gaps alone don't show whether spin–orbit coupling has inverted the bands.", "Beside the open 4f shell of trivalent Ce, Eu or Yb, the gap in r²SCAN+rVV10 usually opens at the 4f levels, and was 4 to 8 times too narrow in our tests on five oxides.", "With spin–orbit coupling a gap in r²SCAN+rVV10 is usually too narrow, unless the bands are inverted, so it needn't be nearer the real one than the gap without.", "r²SCAN+rVV10 can choose the wrong magnetic order, or give one to a crystal that really has none."], "structure": {"cell": {"a": 7.811, "b": 13.485, "c": 8.298, "beta": 108.18}, "sites": [["Tl", "2a", 0, 0, 0], ["Tl", "4g", 0, 0.3382, 0], ["Ce", "2d", 0, 0.5, 0.5], ["Sb", "4h", 0, 0.1666, 0.5], ["Te", "4i", 0.2277, 0, 0.716], ["Te", "8j", 0.2463, 0.3284, 0.7218]], "relaxed_in": "r²SCAN+rVV10", "starting_structure": "a calculated one from the Alexandria database"}, "values": {"sites": {"Sb": {"isomer_shift_mm_per_s": -6.77, "quadrupole_coupling_mm_per_s": 1.28, "Vzz_1e21_V_per_m2": -2.93, "asymmetry": 0.23, "Vzz_axis": "at 54° to its shortest bond (to Te)", "contact_hyperfine_field_T": null}}}, "ground_state": {"method": "r²SCAN+rVV10", "program": "dft", "energy_above_hull_meV_per_atom": 13, "magnetic_order": "antiferromagnetic"}, "notes_on_the_results": {"notes": ["At Sb the calculation gives a contact hyperfine field of size 0.4 T.", "By Löwdin's projections, Sb's valence shell holds 1.94 s and 2.64 p electrons, of which the p orbital along the axis of Vzz holds 0.89 electrons, and the two across it 0.87 each on average. These counts move charge from anions to cations, so they compare only between sites with like neighbours, and to about 0.03 electron. In our tests an imbalance of under 0.2 electron followed the gradient poorly. In a few test crystals an s electron was worth about −19 mm/s of shift, and a p electron +1."]}, "run_times": {"this_property": ["r²SCAN+rVV10 single point with electric field gradients (24 atoms, 64 k-points, spin-polarised): 11 min on 16 vCPUs (AMD EPYC).", "r²SCAN+rVV10 single point (24 atoms, 64 k-points, spin-polarised): 14 min on 16 vCPUs (AMD EPYC).", "Together these used 6.5 vCPU-hours."]}}